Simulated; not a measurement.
{"formula": "MnMoO4", "space_group": "Cmcm", "property": "magnetic ground state among collinear orders", "method": {"name": "r²SCAN+U (U = 1.7 eV on Mn and 2.7 eV on Mo)", "program": "dft", "known_error": "On oxides and halides with a U in our tests, it told rightly whether a magnet has a net moment or is an antiferromagnet in 158 of 184, missed measured ordered moments by 0.3 μB on average, and gave an order to 10 of 11 that really have none. Its competing phases and elements may have used any of our builds. Put on one zero, their energies agreed within 0.13 meV per atom in nine of ten, but about one magnetic run in fifty ended in another state."}, "notes": ["The moments are spins alone, and a site's is that within a sphere whose radius is about 0.4 of its atom's shortest bond.", "In our tests on oxides of divalent Mn or Ni, the gap in r²SCAN with a U was mostly too narrow, by up to 1.8 eV."], "caution": "Some of these results are doubtful; see the notes after them.", "structure": {"cell": {"a": 5.853, "b": 8.766, "c": 6.599}, "sites": [["Mn", "4a", 0, 0, 0], ["Mo", "4c", 0, 0.3559, 0.25], ["O", "8f", 0, 0.2392, 0.0362], ["O", "8g", 0.2466, 0.9733, 0.25]], "relaxed_in": "r²SCAN+U (U = 1.7 eV on Mn and 2.7 eV on Mo)", "starting_structure": "a calculated one from the Open Quantum Materials Database"}, "values": {"magnetic_order": "antiferromagnetic", "kind_of_order_is_decided_in_this_method": true, "net_moment_μB_per_formula_unit": 0.0, "site_moments_μB": {"Mn": [4.18, -4.18]}, "list_of_orders": [{"order": "the ground state's order (spins opposed in all of the Mn–Mn pairs at 3.30 Å and all at 5.27 Å)", "energy_meV_per_magnetic_atom": -6.6}, {"order": "spins opposed in all of the Mn–Mn pairs at 3.30 Å and half at 5.27 Å", "energy_meV_per_magnetic_atom": -5.7}, {"order": "spins opposed in half of the Mn–Mn pairs at 3.30 Å and all at 5.27 Å", "energy_meV_per_magnetic_atom": -5.1}, {"order": "spins opposed in half of the Mn–Mn pairs at 3.30 Å and half at 5.27 Å", "energy_meV_per_magnetic_atom": -3.8}, {"order": "parallel spins", "energy_meV_per_magnetic_atom": 0}]}, "ground_state": {"method": "r²SCAN+U", "program": "dft", "energy_above_hull_meV_per_atom": 20}, "notes_on_the_results": {"notes": ["By their coarse meshes of k-points, the list's energies can be several meV off.", "The crystal lies 20 meV per atom above another structure of this formula, one from the Materials Project in space group P2/c.", "Spins are opposed in all of the Mn–Mn pairs at 3.30 Å. The spins form alternating (011) layers, 2.6 Å apart.", "This is the lowest state found from nine collinear starts. The list's distances and energies, per Mn, are from rougher runs with fewer k-points, on the structure relaxed from parallel spins. With the two compared states relaxed and with the full k-points, this state lies 6.7 meV per Mn below parallel spins. The list leaves out further states, from −3.8 up."]}}